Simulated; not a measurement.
{"formula": "BaAg2OsBr8", "space_group": "P-1", "property": "effective masses", "method": {"name": "r²SCAN+rVV10 without spin–orbit coupling or phonons, as the bare bands' conductivity masses, averaged over each edge's carriers at 300 K", "program": "The DFT code and BoltzTraP2 26.3.1"}, "notes": ["The layers lie in the bc plane.", "A carrier's mass is the harmonic mean over directions.", "The distance to the next band is the least at one k-point, among the states within 0.1 eV of the edge.", "Spin–orbit coupling on its heavy atoms can change the masses markedly.", "The moments are held in their order, which a real crystal may have lost at 300 K. Another order, even of nearly the same energy, can halve or double a heavy mass.", "The remaining notes are on the crystal's structure and ground state.", "Without a U, the gap in r²SCAN+rVV10 of a compound with moments on an open d shell can be several times too narrow.", "The magnetic orders were compared without spin–orbit coupling, which is strong on Os, and can change which is lowest.", "r²SCAN+rVV10 can choose the wrong magnetic order, or give one to a crystal that really has none."], "caution": "Some of these results are doubtful; see the notes after them.", "structure": {"cell": {"a": 6.193, "b": 6.652, "c": 8.912, "alpha": 90.05, "beta": 90.6, "gamma": 110.29}, "sites": [["Ag", "2i", 0.0123, 0.5108, 0.2307], ["Ba", "1a", 0, 0, 0], ["Os", "1b", 0, 0, 0.5], ["Br", "2i", 0.2277, 0.7642, 0.4978], ["Br", "2i", 0.2576, 0.2341, 0.3061], ["Br", "2i", 0.2612, 0.2319, 0.6979], ["Br", "2i", 0.3052, 0.6939, 0.994]], "relaxed_in": "r²SCAN+rVV10", "starting_structure": "a calculated one from the Alexandria database"}, "values": {"electron_mass_mₑ": 8.8, "electron_masses_by_direction_mₑ": {"at 10° from [110]": 5.2, "at 6° from [1−10]": 8.6, "at 4° from the normal to the ab plane": 31}, "electron_mass_within_layers_mₑ": 12, "electron_density_of_states_mass_mₑ": 6.6, "effective_density_of_conduction_states_at_300_K_per_cm3": 4.2e+20, "distance_to_the_next_conduction_band_of_its_spin_eV": 0.0, "hole_mass_mₑ": 3.9, "hole_masses_by_direction_mₑ": {"at 7° from the normal to the ab plane": 2.1, "at 7° from [110]": 3.9, "at 3° from [1−10]": 25}, "hole_mass_within_layers_mₑ": 3.4, "hole_density_of_states_mass_mₑ": 4.6, "effective_density_of_valence_states_at_300_K_per_cm3": 2.5e+20, "distance_to_the_next_valence_band_of_its_spin_eV": 0.23}, "ground_state": {"method": "r²SCAN+rVV10", "program": "dft", "energy_above_hull_meV_per_atom": 50, "magnetic_order": "antiferromagnetic"}, "notes_on_the_results": {"notes": ["The gap of these bands, 0.36 eV, is well under HSE06's, 1.33, so their edges may be other states than the real ones, or have other shapes.", "The magnetic cell is twice as large as the crystal's primitive cell. That folds the bands, so the next band can be the same one, brought from another wavevector."], "on_the_method": {"known_error": "We have no test on magnets or on bands as narrow as its electrons' and holes', whose masses depend strongly on the functional, and whose real carriers often hop as small polarons."}}, "run_times": {"this_property": ["r²SCAN+rVV10 single point with band energies, 6 runs (24 atoms, 60 k-points, spin-polarised): from 54 s (bands at 27 k-points) to 4.3 min (bands at 320 k-points) on 16 vCPUs (Intel Xeon), summing to 13 min.", "BoltzTraP2, band interpolation and Boltzmann transport (24 atoms, 12 bands, 308 irreducible k-points): 7 s on 4 vCPUs (AMD EPYC).", "Together these used 3.5 vCPU-hours."]}}